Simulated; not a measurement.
{"formula": "Y5P4S", "space_group": "I4/m", "property": "Bader charges", "method": {"name": "r²SCAN, with Bader's analysis of the density", "program": "our DFT code", "known_error": "In our tests on over 100 crystals, our DFT code's and VASP's mean charges of an element differed by 0.01 e in the median, and by about 0.3 e at most, in perchlorates, where our DFT code's match a calculation with all the electrons."}, "notes": ["A Bader charge is not an oxidation state: in a salt it's usually smaller, and in an alloy it also counts how the atoms share the space.", "Our own script averages the atoms' charges, and gives any maximum of the density on a bond between two like atoms of a non-metal or metalloid to those atoms.", "Electrons between the atoms, as in an electride, count as an atom's unless the density has a maximum there."], "values": {"mean_charges_e": {"Y": 1.85, "P": -1.93, "S": -1.53}, "mean_basin_volumes_Å3": {"Y": 15.0, "P": 30.6, "S": 28.0}}, "structure": {"cell": {"a": 8.939, "c": 5.646}, "sites": [["Y", "2a", 0, 0, 0], ["Y", "8h", 0.1961, 0.3983, 0], ["P", "8h", 0.1005, 0.7015, 0], ["S", "2b", 0, 0, 0.5]], "relaxed_in": "r²SCAN", "starting_structure": "a calculated one from the Alexandria database"}, "ground_state": {"method": "r²SCAN", "program": "our DFT code", "energy_above_hull_meV_per_atom": 0, "magnetic_order": "none"}, "run_times": {"this_property": ["Our DFT code, r²SCAN single point with Bader charges (10 atoms, 384 k-points): 19 s on 4 vCPUs (AMD EPYC)."]}}